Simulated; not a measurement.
{"formula": "CaMg6VO8", "space_group": "P4/mmm", "property": "effective masses", "method": {"name": "r²SCAN+U without spin–orbit coupling or phonons, as the bare bands' conductivity masses, averaged over each edge's carriers at 300 K", "program": "The DFT code and BoltzTraP2 26.3.1", "known_error": "We have no test on magnets, whose masses depend strongly on the functional and the U."}, "notes": ["A carrier's mass is the harmonic mean over directions.", "The distance to the next band is the least at one k-point, among the states within 0.1 eV of the edge.", "The moments are held in their order, which a real crystal may have lost at 300 K. Another order, even of nearly the same energy, can halve or double a heavy mass.", "Values are capped at 50 mₑ. A heavier mass is only rough, and the interpolation's noise can make it far too light.", "The calculated cell is nearly 16 copies of a smaller one. That folds the bands, so the next band can be the same one, brought from another wavevector.", "These masses can depend strongly on the U, and with the same U two codes differed by a quarter in one of our tests. Real carriers in such a crystal may hop as small polarons, which are left out.", "The remaining notes are on the crystal's structure and ground state.", "In our tests on oxides, the gap in r²SCAN with a U missed measured ones by 0.5 eV on average, and was about as often too wide as too narrow.", "r²SCAN+U can choose the wrong magnetic order, or give one to a crystal that really has none."], "caution": "The crystal's structure or ground state is in some doubt; see the notes after the results.", "structure": {"cell": {"a": 4.327, "c": 8.589}, "sites": [["Ca", "1a", 0, 0, 0], ["Mg", "1b", 0, 0, 0.5], ["Mg", "1d", 0.5, 0.5, 0.5], ["Mg", "4i", 0, 0.5, 0.2574], ["V", "1c", 0.5, 0.5, 0], ["O", "2e", 0, 0.5, 0.5], ["O", "2f", 0, 0.5, 0], ["O", "2g", 0, 0, 0.2651], ["O", "2h", 0.5, 0.5, 0.2552]], "relaxed_in": "r²SCAN+U (U = 1 eV on V)", "starting_structure": "a calculated one from the Materials Project"}, "values": {"electron_mass_mₑ": 0.37, "electron_masses_by_direction_mₑ": {"in the ab plane": 0.38, "along c": 0.36}, "electron_density_of_states_mass_mₑ": 0.37, "effective_density_of_conduction_states_at_300_K_per_cm3": 5.6e+18, "distance_to_the_next_conduction_band_of_its_spin_eV": 1.08, "hole_mass_mₑ": 2.9, "hole_masses_by_direction_mₑ": {"in the ab plane": 1.9, "along c": "over 50"}, "hole_density_of_states_mass_mₑ": 4.4, "effective_density_of_valence_states_at_300_K_per_cm3": 2.3e+20, "distance_to_the_next_valence_band_of_its_spin_eV": 0.15}, "ground_state": {"method": "r²SCAN+U", "program": "dft", "energy_above_hull_meV_per_atom": 77, "magnetic_order": "antiferromagnetic"}, "notes_on_the_results": {"notes": ["Holes: 1.94 mₑ in the ab plane and over 100000 along c, with a harmonic mean of 2.92. Their density-of-states mass, with all bands and valleys, is 4.44 mₑ. At the edge's own wavevector, the next band of its spin lies 0.28 eV lower. Among the states within 0.1 eV of the edge, that vertical distance falls to about 0.15 eV.", "The remaining notes are on the crystal's structure and ground state.", "Learned potentials relaxed some other structures of this formula and put them higher, and DFT didn't calculate them, so one may still be lower.", "The lowest calculated mixture of competing phases rests on the fitted energy of V, with which that metal's compounds are usually off by 0.1 eV for each of its atoms, and seldom by over 0.3. Alloys and other metal-rich compounds of V are left out in r²SCAN+U, and one of them might lower the mixture."]}, "run_times": {"this_property": ["r²SCAN+U single point with band energies, 6 runs (32 atoms, 108 k-points, spin-polarised): from 14 s (bands at 1 k-point) to 72 s (bands at 320 k-points) on 16 vCPUs (AMD EPYC), summing to 4.2 min.", "BoltzTraP2, band interpolation and Boltzmann transport (32 atoms, 8 bands, 204 irreducible k-points): 4 s on 4 vCPUs (AMD EPYC).", "Together these used 67 vCPU-minutes."]}}